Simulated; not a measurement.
{"formula": "Nb2Rh3Ir3", "space_group": "Pmmm", "property": "relaxed structure and formation energy", "method": {"name": "r²SCAN", "program": "dft", "known_error": "On alloys and other crystals with few anions or none in our tests, it missed measured formation enthalpies by 0.05 eV per atom and volumes by 1.5% on average. Its competing phases and elements may have used any of our builds. Put on one zero, their energies agreed within 0.13 meV per atom in nine of ten, but about one magnetic run in fifty ended in another state."}, "notes": ["A learned potential took the relaxation's first steps, and DFT finished it. No distortion of lower symmetry was looked for, except any that an order of spins or orbitals brings, so the crystal may be unstable against one.", "The values with spin–orbit coupling rest on a further run, with no atom moved. All the others leave it out.", "The hull is built from a list of measured and predicted phases of these elements, in the same method. Most of those were relaxed by a learned potential and then loosely by DFT, which in a few left the potential's cell as it was.", "In our tests the cohesive energies of 22 transition metals missed by 0.4 eV per atom on average, and a compound carries its elements' errors in proportion.", "The states at the Fermi level are averaged over about 0.1 eV.", "A label such as Rh1 counts that element's sites, in the structure's order.", "The formation energy is relative to bcc Nb, fcc Rh and fcc Ir.", "Our list of phases has no other structure of this formula, so none was compared."], "structure": {"cell": {"a": 3.882, "b": 3.898, "c": 7.739}, "sites": [["Nb", "2q", 0, 0, 0.2493], ["Rh", "1e", 0, 0.5, 0], ["Rh", "2t", 0.5, 0.5, 0.2499], ["Ir", "1b", 0.5, 0, 0], ["Ir", "1d", 0.5, 0, 0.5], ["Ir", "1g", 0, 0.5, 0.5]], "relaxed_in": "r²SCAN", "before_relaxation": {"source": "a calculated one from the Open Quantum Materials Database", "space_group": "Pmmm", "cell": {"a": 3.909, "b": 3.922, "c": 7.804}, "sites": [["Nb", "2q", 0, 0, 0.2494], ["Rh", "1e", 0, 0.5, 0], ["Rh", "2t", 0.5, 0.5, 0.2501], ["Ir", "1b", 0.5, 0, 0], ["Ir", "1d", 0.5, 0, 0.5], ["Ir", "1g", 0, 0.5, 0.5]]}}, "values": {"formation_energy_eV_per_atom": -0.631, "energy_above_hull_meV_per_atom": 3, "cohesive_energy_eV_per_atom": 6.95, "band_gap_eV": 0.0, "states_at_fermi_level_per_eV_per_atom": 0.39, "unenhanced_sommerfeld_coefficient_mJ_per_K2_per_mol_of_atoms": 0.92, "density_g_per_cm3": 15.19, "volume_Å3_per_atom": 14.64, "magnetic_order": "none", "formation_energy_with_spin_orbit_eV_per_atom": -0.629, "band_gap_with_spin_orbit_eV": 0.0, "states_at_fermi_level_with_spin_orbit_per_eV_per_atom": 0.39, "dimensions_of_bonding": 3, "is_polar": false, "nearest_neighbours_Å": {"Nb–Ir": 2.74, "Rh–Ir": 2.74, "Rh–Rh": 2.74}, "neighbours": {"Nb": "6 Ir (4 at 2.74 and 2 at 2.75 Å) and 6 Rh (2 at 2.74 and 4 at 2.75 Å) [cuboctahedron]", "Rh1": "4 Rh at 2.74 Å, 4 Nb at 2.74 Å and 4 Ir at 2.75 Å [cuboctahedron]", "Rh2": "2 Rh at 2.74 Å, 6 Ir (2 at 2.74 and 4 at 2.75 Å) and 4 Nb at 2.75 Å [cuboctahedron]", "Ir1": "4 Nb at 2.74 Å and 8 Rh at 2.75 Å [cuboctahedron]", "Ir2": "4 Nb at 2.74 Å, 4 Rh at 2.75 Å and 4 Ir at 2.75 Å [cuboctahedron]", "Ir3": "4 Rh at 2.74 Å, 4 Nb at 2.75 Å and 4 Ir at 2.75 Å [cuboctahedron]"}, "shortest_distances_of_other_pairs_Å": {"Nb–Nb": 3.86}, "lowest_mixture_of_other_formulas": [{"formula": "NbRh3", "space_group": "P6_3/mmc", "share_of_atoms": 0.5, "formation_energy_eV_per_atom": -0.582, "structure_is_from": "the Materials Project"}, {"formula": "NbIr3", "space_group": "P6_3/mmc", "share_of_atoms": 0.5, "formation_energy_eV_per_atom": -0.687, "structure_is_by_analogy": true}], "energy_above_that_mixture_meV_per_atom": 3}, "notes_on_the_results": {"notes": ["The NbIr₃ in the mixture lies 9 meV per atom below a measured form, which is in space group Pm-3m (COD 1538111).", "No lower state came from starting with parallel spins."]}, "run_times": {"relaxation_and_ground_state": ["The learned potential PET-MAD, first guess at the structure, which DFT may not use (8 atoms): 14 s on 4 vCPUs (Intel Xeon).", "r²SCAN single point, 5 runs (8 atoms): from 5 s (294 k-points, light settings) to 14 s (800 k-points) on 4 vCPUs (AMD EPYC), summing to 45 s.", "r²SCAN relaxation, 2 runs (8 atoms, 4 steps): 14 s (320 k-points) and 15 s (800 k-points) on 16 vCPUs (Intel Xeon).", "r²SCAN single point with band energies (8 atoms, 392 k-points, bands at 330 k-points): 10 s on 16 vCPUs (Intel Xeon).", "r²SCAN single point with density of states (8 atoms, 160 k-points, 1,280-point k-mesh for the density of states): 28 s on 4 vCPUs (AMD EPYC).", "r²SCAN+SOC single point with density of states (8 atoms, 160 k-points, 1,280-point k-mesh for the density of states): 34 s on 16 vCPUs (Intel Xeon).", "Together these used 25 vCPU-minutes."]}}